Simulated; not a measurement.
{"formula": "Ag2CO3", "space_group": "P31c", "property": "relaxed structure and formation energy", "method": {"name": "r²SCAN", "program": "dft", "known_error": "On oxides and halides in our tests, it missed measured formation enthalpies by 0.07 eV per atom and volumes by 1% on average. Its competing phases and elements may have used any of our builds. Put on one zero, their energies agreed within 0.13 meV per atom in nine of ten, but about one magnetic run in fifty ended in another state."}, "notes": ["A learned potential took the relaxation's first steps, and DFT finished it. No distortion of lower symmetry was looked for, except any that an order of spins or orbitals brings, so the crystal may be unstable against one.", "In our tests the cohesive energies of 22 transition metals missed by 0.4 eV per atom on average, and a compound carries its elements' errors in proportion.", "A label such as Ag1 counts that element's sites, in the structure's order.", "The formation energy is relative to fcc Ag, graphite and O₂ molecules.", "A real form can lie above another if it is made at high pressure or temperature. DFT can also misrank two forms, as r²SCAN puts rutile above anatase, and hcp Co above bcc.", "r²SCAN puts Cu's and Ag's filled d levels too high, so such a compound's gap is typically 0.8 to 1.5 eV too narrow, and can close."], "structure": {"cell": {"a": 9.307, "c": 6.143}, "sites": [["Ag", "6c", 0.0184, 0.3496, 0], ["Ag", "6c", 0.0303, 0.6963, 0.2159], ["C", "2a", 0, 0, 0.1226], ["C", "2b", "1/3", "2/3", 0.2789], ["C", "2b", "1/3", "2/3", 0.767], ["O", "6c", 0.0765, 0.1593, 0.6232], ["O", "6c", 0.1741, 0.5797, 0.2785], ["O", "6c", 0.2376, 0.5076, 0.7654]], "relaxed_in": "r²SCAN", "before_relaxation": {"source": "a calculated one from the Materials Project", "space_group": "P31c", "cell": {"a": 9.282, "c": 6.079}, "sites": [["Ag", "6c", 0.0179, 0.3492, 0], ["Ag", "6c", 0.0309, 0.6969, 0.2131], ["C", "2a", 0, 0, 0.1172], ["C", "2b", "1/3", "2/3", 0.282], ["C", "2b", "1/3", "2/3", 0.768], ["O", "6c", 0.0781, 0.1599, 0.6177], ["O", "6c", 0.1735, 0.5812, 0.2816], ["O", "6c", 0.2376, 0.507, 0.7664]]}}, "values": {"formation_energy_eV_per_atom": -0.822, "energy_above_hull_meV_per_atom": 28, "cohesive_energy_eV_per_atom": 4.47, "band_gap_eV": 1.16, "gap_is_direct": true, "least_direct_gap_eV": 1.16, "density_g_per_cm3": 5.96, "volume_Å3_per_atom": 12.8, "magnetic_order": "none", "dimensions_of_bonding": 3, "is_polar": true, "nearest_neighbours_Å": {"C–O": 1.28, "Ag–O": 2.14}, "neighbours": {"Ag1": "5 O at 2.31 to 2.67 Å and 3 Ag (1 at 3.04 and 2 at 3.09 Å) [distorted AgO₅ trigonal bipyramid; 1 more O at 3.12 Å]", "Ag2": "3 O (1 at 2.14, 1 at 2.16 and 1 at 2.49 Å, the nearest two 171° apart) and 3 Ag (1 at 3.04 and 2 at 3.11 Å)", "C1, C2 and C3": "3 O at 1.28 to 1.29 Å", "O1": "1 C at 1.28 Å and 2 Ag at 2.16 and 2.31 Å", "O2": "1 C at 1.29 Å and 3 Ag (1 at 2.14, 1 at 2.50 and 1 at 2.55 Å)", "O3": "1 C at 1.29 Å and 3 Ag (1 at 2.32, 1 at 2.49 and 1 at 2.67 Å)"}, "lowest_mixture_of_other_formulas": [{"formula": "Ag3(CO3)2", "space_group": "P-1", "share_of_atoms": 0.917, "formation_energy_eV_per_atom": -0.864, "structure_is_from": "Alexandria"}, {"formula": "Ag", "share_of_atoms": 0.083}], "energy_above_that_mixture_meV_per_atom": -30}, "measured": ["Measured on Ag2CO3 (monoclinic, P21/m): band gap 2.5 eV.", "Measured on Ag2CO3 (P21/m): density 6070 kg/m³.", "Measured on Ag2CO3 (P21/m): density 6.077 g/cm³ (given as specific gravity).", "Measured on Ag2CO3 (P21/m): density 6077 kg/m³ (298 K).", "Measured on Ag2CO3 (P21/m): formation enthalpy -506.14 kJ/mol (298 K).", "Measured on Ag2CO3 (P21/m): formation enthalpy -505.8 kJ/mol (powder, 298 K, standard thermochemical value).", "Measured on Ag2CO3 (P21/m): volume 12.57 Å³/atom (diffraction)."], "notes_on_the_results": {"notes": ["The hull is built from a list of measured and predicted phases of these elements, in the same method. Most of those were relaxed by a learned potential and then loosely by DFT, which in a few left the potential's cell as it was. Where a further search of such a phase's structure and magnetic order ended lower and lowers the hull, that result counts.", "Through its 5 O, Ag1 shares edges with 3 Ag, and corners with 3 Ag (Ag–O–Ag 94 to 103°) and 5 C. Through its 3 O, Ag2 shares an edge with 1 Ag, and corners with 3 Ag (Ag–O–Ag 94 to 103°) and 3 C. Through its 3 O, C1 shares corners with 6 Ag. Through their 3 O, C2 and C3 each share corners with 9 Ag.", "The crystal lies 28 meV per atom above another structure of this formula, a measured one (COD 1007035) in space group P2_1/m. That structure has a formation energy of −0.850 eV per atom and 12.5 Å³ per atom, and is listed with 12 atoms in its primitive cell. On its own mesh of k-points, that structure's gap is 0.8 eV in r²SCAN (a full calculation, which looks between those k-points, may find it up to 1 eV narrower, or closed).", "The relaxed crystal is itself among the listed phases, one from the Materials Project, and the Materials Project or the COD lists a sample in its space group.", "No lower state came from starting with parallel or opposed spins.", "The band gap is direct, at Γ."]}, "run_times": {"relaxation_and_ground_state": ["The learned potential PET-MAD, first guess at the structure, which DFT may not use (36 atoms): 14 s on 4 vCPUs (Intel Xeon).", "r²SCAN single point, 4 runs (36 atoms): from 18 s (24 k-points, light settings) to 2.2 min (96 k-points) on 4 vCPUs, summing to 3.8 min.", "r²SCAN relaxation (36 atoms, 24 k-points, 6 steps): 10 s on 16 vCPUs (AMD EPYC 9R45).", "r²SCAN single point with band energies (36 atoms, 24 k-points, bands at 44 k-points): 30 s on 16 vCPUs (AMD EPYC).", "r²SCAN single point with band energies (36 atoms, 24 k-points, bands at 3 k-points): 28 s on 4 vCPUs (AMD EPYC).", "Together these used 28 vCPU-minutes."]}}